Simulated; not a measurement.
{"formula": "Hf5O2N5", "space_group": "C2/m", "property": "relaxed structure and formation energy", "method": {"name": "r²SCAN", "program": "our DFT code", "known_error": "On compounds other than oxides and halides in our tests, it missed measured formation enthalpies by 0.06 eV per atom and volumes by 1.6% on average. Its competing phases and elements may have used any of our builds. Put on one zero, their energies agreed within 0.13 meV per atom in nine of ten, but about one magnetic run in fifty ended in another state."}, "notes": ["A learned potential took the relaxation's first steps, and DFT finished it. No distortion of lower symmetry was looked for, except any that an order of spins or orbitals brings, so the crystal may be unstable against one.", "The values with spin–orbit coupling rest on a further run, with no atom moved. All the others leave it out.", "The hull is built from a list of measured and predicted phases of these elements, in the same method. Most of those were relaxed by a learned potential and then loosely by DFT, which in a few left the potential's cell as it was.", "In our tests the cohesive energies of 22 transition metals missed by 0.4 eV per atom on average, and a compound carries its elements' errors in proportion.", "The states at the Fermi level are averaged over about 0.1 eV.", "A label such as Hf1 counts that element's sites, in the structure's order.", "The formation energy is relative to hcp Hf, O₂ molecules and N₂ molecules.", "The relaxed crystal is itself among the listed phases, one from the Materials Project."], "structure": {"cell": {"a": 10.386, "b": 3.06, "c": 9.094, "beta": 105.5}, "sites": [["Hf", "2a", 0, 0, 0], ["Hf", "4i", 0.1126, 0, 0.4234], ["Hf", "4i", 0.2965, 0, 0.1903], ["O", "4i", 0.045, 0, 0.7872], ["N", "2d", 0, 0.5, 0.5], ["N", "4i", 0.2626, 0, 0.6469], ["N", "4i", 0.3436, 0, 0.9471]], "relaxed_in": "r²SCAN", "before_relaxation": {"source": "a calculated one from the Materials Project", "space_group": "C2/m", "cell": {"a": 10.419, "b": 3.067, "c": 9.117, "beta": 105.47}, "sites": [["Hf", "2a", 0, 0, 0], ["Hf", "4i", 0.114, 0, 0.4234], ["Hf", "4i", 0.2977, 0, 0.1931], ["O", "4i", 0.045, 0, 0.7871], ["N", "2d", 0, 0.5, 0.5], ["N", "4i", 0.2615, 0, 0.6479], ["N", "4i", 0.3447, 0, 0.9481]]}}, "values": {"formation_energy_eV_per_atom": -2.32, "energy_above_hull_meV_per_atom": 60, "cohesive_energy_eV_per_atom": 7.44, "band_gap_eV": 0.0, "states_at_fermi_level_per_eV_per_atom": 0.08, "unenhanced_sommerfeld_coefficient_mJ_per_K2_per_mol_of_atoms": 0.18, "density_g_per_cm3": 11.86, "volume_Å3_per_atom": 11.61, "magnetic_order": "none", "formation_energy_with_spin_orbit_eV_per_atom": -2.315, "band_gap_with_spin_orbit_eV": 0.0, "states_at_fermi_level_with_spin_orbit_per_eV_per_atom": 0.08, "dimensions_of_bonding": 3, "is_polar": false, "nearest_neighbours_Å": {"Hf–O": 2.11, "Hf–N": 2.15}, "neighbours": {"Hf1": "2 O at 2.11 Å and 4 N at 2.19 Å [HfO₂N₄ octahedron, angles 82 to 98°]", "Hf2": "5 N (2 at 2.15 and 3 at 2.21 Å) and 1 O at 2.16 Å [HfN₅O octahedron, angles 86 to 96°]", "Hf3": "2 O at 2.22 Å and 6 N (5 at 2.25 to 2.39 and 1 at 3.04 Å)", "O": "4 Hf (1 at 2.11, 1 at 2.16 and 2 at 2.22 Å)", "N1": "6 Hf (4 at 2.15 and 2 at 3.04 Å)", "N2 and N3": "5 Hf at 2.19 to 2.39 Å"}, "shortest_distances_of_other_pairs_Å": {"Hf–Hf": 3.02}, "lowest_mixture_of_other_formulas": [{"formula": "Hf2ON2", "space_group": "P1", "share_of_atoms": 0.521, "formation_energy_eV_per_atom": -2.47, "structure_is_from": "the Materials Project"}, {"formula": "Hf7N8", "space_group": "P-1", "share_of_atoms": 0.312, "formation_energy_eV_per_atom": -1.907, "structure_is_from": "OQMD"}, {"formula": "Hf3O3N2", "space_group": "Cmc2_1", "share_of_atoms": 0.167, "formation_energy_eV_per_atom": -2.988, "structure_is_from": "our own calculations"}], "energy_above_that_mixture_meV_per_atom": 60}, "notes_on_the_results": {"notes": ["Through its 2 O and 4 N, Hf1 shares edges with 8 Hf, and corners with 6 Hf (Hf–O/N–Hf 121 to 158°). Through its 1 O and 5 N, Hf2 shares edges with 10 Hf, and corners with 5 Hf (Hf–O/N–Hf 121 to 180°). Through its 2 O and 6 N, Hf3 shares faces with 2 Hf, edges with 10 Hf, and corners with 5 Hf.", "An estimate puts this formula's other structure higher. It rests on a stored DFT result in VASP's r²SCAN, shifted by a fit to the scale of our DFT code's r²SCAN. Only the shift depends on a structure that a learned potential relaxed. The nearest is in space group Cm, and is estimated to lie about 20 meV per atom higher.", "No lower state came from starting with parallel spins."]}, "run_times": {"relaxation_and_ground_state": ["The learned potential PET-MAD, first guess at the structure, which DFT may not use (12 atoms): 11 s on 4 vCPUs (AMD EPYC).", "Our DFT code, r²SCAN single point, 2 runs (12 atoms): 15 s (80 k-points, spin-polarised) and 15 s (225 k-points, light settings) on 4 vCPUs (AMD EPYC).", "Our DFT code, r²SCAN single point, 3 runs (12 atoms): from 8 s (225 k-points, spin-polarised, light settings) to 14 s (750 k-points) on 16 vCPUs (AMD EPYC), summing to 31 s.", "Our DFT code, r²SCAN relaxation (12 atoms, 288 k-points, 5 steps): 20 s on 16 vCPUs (AMD EPYC).", "Our DFT code, r²SCAN single point with band energies (12 atoms, 400 k-points, bands at 501 k-points): 26 s on 16 vCPUs (AMD EPYC).", "Our DFT code, r²SCAN single point with density of states (12 atoms, 150 k-points, 1,200-point k-mesh for the density of states): 14 s on 16 vCPUs (AMD EPYC).", "Our DFT code, r²SCAN+SOC single point with density of states (12 atoms, 150 k-points, 1,200-point k-mesh for the density of states): 52 s on 16 vCPUs (AMD EPYC).", "Together these used 41 vCPU-minutes."]}}